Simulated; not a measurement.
{"formula": "Cs3ZnBr5", "space_group": "I4/mcm", "property": "electronic permittivity and Born charges", "method": {"name": "HSE06 perturbation theory, with the ions held, on the structure from r²SCAN+rVV10", "program": "dft", "known_error": "In our tests of HSE06 on 19 crystals without moments, the electronic permittivity was typically 2% from the measured one, and at worst 35% too low."}, "notes": ["Those differ slightly, which adds to the error of any difference between the runs, and can by itself fail a check.", "The indices and the reflectance, at normal incidence, hold well below the gap and above the vibrations, and the polarisability is by Clausius and Mossotti's relation. A single permittivity is a mean over directions, and the single index and the reflectance follow from the mean electronic permittivity. The principal indices are listed lowest first, and the birefringence is their spread.", "Tensors have x along a and y in the plane of a and b, and a Born tensor is that of the atom at its site's listed position, with a row for each direction of the field. An element's sites are numbered in the structure's order.", "The structure's stability wasn't tested in HSE06.", "The remaining notes are on the crystal's structure and ground state.", "The gap of a halide in r²SCAN+rVV10 is typically 25 to 35% too narrow, by our tests."], "caution": "Some of these results are doubtful; see the notes after them.", "structure": {"cell": {"a": 9.485, "c": 15.068}, "sites": [["Cs", "4a", 0, 0, 0.25], ["Cs", "8h", 0.1578, 0.6578, 0], ["Zn", "4b", 0, 0.5, 0.25], ["Br", "4c", 0, 0, 0], ["Br", "16l", 0.145, 0.645, 0.3435]], "relaxed_in": "r²SCAN+rVV10", "starting_structure": "a calculated one from the Materials Project"}, "values": {"electronic_permittivity": 2.84, "refractive_index": 1.68, "principal_refractive_indices": [1.683, 1.683, 1.687], "birefringence": 0.004, "reflectance_below_the_gap": 0.065, "electronic_polarisability_Å3_per_formula_unit": 30.7, "electronic_permittivity_tensor": [[2.83, 0, 0], [0, 2.83, 0], [0, 0, 2.84]], "born_charges_e": [{"site": "Cs1", "mean": 1.31, "tensor": [[1.31, 0, 0], [0, 1.31, 0], [0, 0, 1.32]]}, {"site": "Cs2", "mean": 1.3, "tensor": [[1.32, 0, 0], [0, 1.32, 0], [0, 0, 1.28]]}, {"site": "Zn", "mean": 1.87, "tensor": [[1.81, 0, 0], [0, 1.81, 0], [0, 0, 2.0]]}, {"site": "Br1", "mean": -1.29, "tensor": [[-1.32, 0.07, 0], [-0.07, -1.32, 0], [0, 0, -1.23]]}, {"site": "Br2", "mean": -1.12, "tensor": [[-1.11, -0.24, -0.23], [-0.24, -1.11, -0.23], [-0.25, -0.25, -1.16]]}]}, "measured": ["Measured: refractive index 1.682 (at 589 nm, least principal value).", "Measured: refractive index 1.686 (at 589 nm, greatest principal value)."], "ground_state": {"method": "r²SCAN+rVV10", "program": "dft", "energy_above_hull_meV_per_atom": 0, "magnetic_order": "none"}, "notes_on_the_results": {"notes": ["The field's k-mesh was a little too coarse. So HSE06's response is corrected by two thirds of the change that r²SCAN shows from that mesh to a converged one, since HSE06's electronic permittivity changed by about that share in our tests. Uncorrected, the mean electronic permittivity is 2.83."]}, "run_times": {"this_property": ["HSE06 single point (18 atoms, 9 k-points): 19 s on 16 vCPUs (AMD EPYC).", "HSE06 DFPT permittivity and Born charges with their ground state (18 atoms, 9 k-points): 11 min on 32 vCPUs (AMD EPYC).", "r²SCAN DFPT permittivity and Born charges with their ground state (18 atoms, 9 k-points): 50 s on 16 vCPUs (AMD EPYC).", "r²SCAN DFPT permittivity and Born charges with their ground state (18 atoms, 16 k-points, further k-points of its own for the field's response): 29 s on 16 vCPUs (AMD EPYC).", "Together these used 6.5 vCPU-hours."]}}